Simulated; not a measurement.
{"formula": "In2ZrI6", "space_group": "R-3", "property": "spin–orbit splittings at the band edges", "method": {"name": "r²SCAN with spin–orbit coupling", "program": "dft", "known_error": "In our tests on 11 semiconductors with no atom heavier than tellurium, r²SCAN's split-off energies were typically 5% under the measured ones (in Carrier and Wei, arXiv:cond-mat/0403409), while its gaps are usually too narrow, and its spin splittings have had only one test against measurement (Sakano et al., arXiv:1205.3005)."}, "notes": ["The bands, and so the gap, were made self-consistent with spin–orbit coupling, with no atom moved.", "The crystal has an inversion, which with time reversal keeps every level twofold, so no band's spins are split.", "Coordinates of k are in the reciprocal axes of the conventional cell.", "The remaining notes are on the crystal's structure and ground state.", "The gap of a halide in r²SCAN+rVV10 is typically 25 to 35% too narrow, by our tests."], "caution": "The crystal's structure or ground state is in some doubt; see the notes after the results.", "structure": {"cell": {"a": 8.038, "c": 19.297}, "sites": [["In", "6c", 0, 0, 0.3015], ["Zr", "3a", 0, 0, 0], ["I", "18f", 0.0664, 0.3195, 0.0853]], "relaxed_in": "r²SCAN+rVV10", "starting_structure": "a calculated one, made by putting other elements into a structure from the Materials Project or the Crystallography Open Database and relaxing it with the learned potential PET-OMat"}, "values": {"r²SCAN_gap_without_the_coupling_eV": 1.54, "r²SCAN_gap_with_the_coupling_eV": 1.47, "valence_top_at": "zone-boundary point k = (0, 0.5, 1)", "conduction_bottom_at": "Γ", "valence_spin_splitting_meV": 0, "valence_spin_splitting_coefficient_α_eV_Å": 0, "conduction_spin_splitting_meV": 0, "conduction_spin_splitting_coefficient_α_eV_Å": 0}, "ground_state": {"method": "r²SCAN+rVV10", "program": "dft", "energy_above_hull_meV_per_atom": 11, "magnetic_order": "none"}, "notes_on_the_results": {"notes": ["Without the coupling, the conduction edge at Γ has three levels within 135 meV. With it, the second pair of levels there lies 19 meV higher than the first, and the third 174 meV higher. The closest fit to one threefold level has a split-off energy of 76 meV. That doesn't count as a value, since the fit misses one of the levels by 15 meV.", "Without the coupling, the valence edge isn't a threefold level that lies clear of the other bands, so it gets no split-off energy.", "The remaining notes are on the crystal's structure and ground state.", "The crystal's relaxation moved far from the starting structure.", "The crystal lies 11 meV per atom above another structure of this formula, one from Alexandria in space group P2_1/c."]}, "run_times": {"this_property": ["r²SCAN single point, 2 runs (9 atoms): 9 s (3×3×3 k-mesh) and 21 s (5×5×5 k-mesh) on 4 vCPUs (Intel Xeon).", "r²SCAN single point with band energies, 4 runs (9 atoms, 3×3×3 k-mesh): from 13 s (bands at 15 k-points) to 24 s (bands at 47 k-points) on 4 vCPUs (Intel Xeon), summing to 71 s.", "r²SCAN+SOC single point with band energies (9 atoms, 3×3×3 k-mesh, with a search for the band edges over many further k-points): 19 s on 16 vCPUs (Intel Xeon).", "Together these used 12 vCPU-minutes."]}}